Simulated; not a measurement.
{"formula": "Cs2RbBiF6", "space_group": "Fm-3m", "property": "phonon spectrum", "method": {"name": "harmonic phonons by finite displacements in r²SCAN", "program": "Our DFT code for the forces and phonopy 4.13 for the interpolation, with our own scripts for the force constants and sums", "known_error": "In our tests of r²SCAN, 11 of 136 crystals with a measured structure had an imaginary mode, and in 7 crystals whose lowest mode was at 20i to 73i cm⁻¹, VASP's lay within 9 cm⁻¹ of it."}, "notes": ["The force constants are from frozen waves at 8 distinct wavevectors, on a superlattice that is at least 27 Å across.", "The LO–TO splitting is from Born charges and ε∞ found by perturbation theory in our DFT code with r²SCAN.", "The zone's boundary is listed only where a wave doubles the cell.", "The dispersion's lines are in the reciprocal axes of the conventional cell, and run from Γ up to the wave that doubles the primitive cell. At ζ = 0 the longitudinal modes have their shift for that direction.", "A negative frequency is an imaginary one.", "The vibrations are calculated without spin–orbit coupling, which can shift them with such heavy atoms.", "The remaining notes are on the crystal's structure and ground state.", "A real form can lie above another if it is made at high pressure or temperature. DFT can also misrank two forms, as r²SCAN puts rutile above anatase, and hcp Co above bcc.", "Without spin–orbit coupling, the gap in r²SCAN of a compound of Pb, Bi or Po can be far wider than the real one, as it is in PbTe and Bi₂Te₃.", "With spin–orbit coupling a gap in r²SCAN is usually too narrow, so it needn't be nearer the real one than the gap without."], "caution": "Some of these results are doubtful; see the notes after them.", "values": {"has_imaginary_modes": true, "most_imaginary_frequency_cm-1": -77, "most_imaginary_at": "Γ", "highest_frequency_cm-1": 469, "optical_frequencies_at_gamma_cm-1": [-77, -77, -77, -47, -47, -47, 17, 17, 17, 24, 24, 24, 65, 65, 65, 134, 134, 134, 139, 139, 139, 306, 306, 306, 379, 379, 469], "frequencies_at_zone_boundary_cm-1": {"X": [-74, -49, -49, -48, -48, 4, 4, 23, 28, 28, 44, 48, 48, 50, 57, 60, 62, 62, 113, 113, 138, 138, 152, 164, 309, 309, 327, 379, 412, 464], "L": [-69, -62, -62, -56, -56, -23, -7, -7, 23, 23, 30, 39, 60, 69, 69, 97, 97, 110, 110, 111, 116, 126, 126, 162, 308, 308, 378, 378, 397, 464]}, "dispersion_cm-1": {"(ζ, 0, 0)": {"ζ = 0": [-77, -77, -77, -47, -47, 0, 0, 0, 17, 17, 17, 24, 24, 24, 58, 65, 65, 69, 134, 134, 134, 139, 139, 139, 306, 306, 379, 379, 396, 469], "ζ = 1/2": [-76, -68, -68, -44, -44, -9, -9, 15, 15, 22, 39, 42, 47, 47, 60, 60, 62, 100, 120, 126, 126, 138, 138, 152, 308, 308, 356, 379, 406, 466], "ζ = 1": [-74, -49, -49, -48, -48, 4, 4, 23, 28, 28, 44, 48, 48, 50, 57, 60, 62, 62, 113, 113, 138, 138, 152, 164, 309, 309, 327, 379, 412, 464]}, "(ζ, ζ, 0)": {"ζ = 0": [-77, -77, -77, -47, -47, 0, 0, 0, 17, 17, 17, 24, 24, 24, 58, 65, 65, 69, 134, 134, 134, 139, 139, 139, 306, 306, 379, 379, 396, 469], "ζ = 1/2": [-68, -66, -65, -56, -32, -16, -10, 16, 22, 22, 31, 47, 51, 52, 56, 69, 95, 106, 112, 112, 127, 129, 145, 152, 308, 313, 359, 378, 405, 464], "ζ = 1": [-74, -49, -49, -48, -48, 4, 4, 23, 28, 28, 44, 48, 48, 50, 57, 60, 62, 62, 113, 113, 138, 138, 152, 164, 309, 309, 327, 379, 412, 464]}, "(ζ, ζ, ζ)": {"ζ = 0": [-77, -77, -77, -47, -47, 0, 0, 0, 17, 17, 17, 24, 24, 24, 58, 65, 65, 69, 134, 134, 134, 139, 139, 139, 306, 306, 379, 379, 396, 469], "ζ = 1/4": [-73, -72, -72, -49, -49, 4, 4, 9, 21, 21, 21, 36, 49, 49, 56, 77, 77, 91, 125, 125, 126, 134, 134, 151, 307, 307, 379, 379, 396, 466], "ζ = 1/2": [-69, -62, -62, -56, -56, -23, -7, -7, 23, 23, 30, 39, 60, 69, 69, 97, 97, 110, 110, 111, 116, 126, 126, 162, 308, 308, 378, 378, 397, 464]}}, "density_of_states": {"bin_width_cm-1": 25, "percent_of_modes": [8, 11, 13, 4, 8, 9, 4, 0, 0, 0, 0, 0, 7, 1, 2, 4, 3, 0, 3], "percent_imaginary": 22.2}, "mean_frequency_cm-1": null, "zero_point_energy_meV_per_atom": null, "vibrational_entropy_J_per_K_mol_atoms": null, "isochoric_heat_capacity_J_per_K_mol_atoms": null}, "structure": {"cell": {"a": 9.813}, "sites": [["Cs", "8c", 0.25, 0.25, 0.25], ["Rb", "4a", 0, 0, 0], ["Bi", "4b", 0.5, 0.5, 0.5], ["F", "24e", 0.2703, 0, 0]], "relaxed_in": "r²SCAN", "starting_structure": "a measured one from the Crystallography Open Database"}, "ground_state": {"method": "r²SCAN", "program": "our DFT code", "energy_above_hull_meV_per_atom": 19, "magnetic_order": "none"}, "notes_on_the_results": {"notes": ["There are imaginary modes at 8 of the 8 wavevectors that were calculated. The lowest calculated mode is 77i cm⁻¹ at Γ. It has 100% of its kinetic energy on F. F moves furthest. So the crystal would distort at 0 K, unless zero-point motion prevents it. Heat can make such a structure stable, which harmonic phonons can't show.", "The optical frequencies at Γ are without the shift of the longitudinal modes, which takes none above the highest.", "The sums over the modes don't count as values, since they need every mode to be real. With every imaginary mode, which is 22.2% of all, taken as a real one of the same size, the sums over the zone give a mean frequency of 129 cm⁻¹, a zero-point energy of 24.0 meV per atom, and at 298 K an entropy of 50.2 and a heat capacity of 23.5 J/(K·mol of atoms). The lowest gap in the spectrum runs from 164 to 306 cm⁻¹.", "The remaining notes are on the crystal's structure and ground state.", "The crystal lies 19 meV per atom above another structure of this formula, one from Alexandria in space group P2_1/c."]}, "run_times": {"this_property": ["Our DFT code, r²SCAN single point, 5 runs (10 atoms, 4×4×4 k-mesh): 7 to 22 s each on 4 vCPUs (AMD EPYC), summing to 91 s.", "Our DFT code, r²SCAN single point, 33 runs: from 10 s (20 atoms, 32 k-points) to 27 s (40 atoms, 16 k-points) on 16 vCPUs (AMD EPYC), summing to 10 min.", "Our DFT code, r²SCAN DFPT permittivity and Born charges with their ground state (10 atoms, 4×4×4 k-mesh, further k-points of its own for the field's response): 22 s on 4 vCPUs (AMD EPYC).", "phonopy, phonon spectrum and thermal properties from given force constants (10 atoms): 3 s on 4 vCPUs (AMD EPYC).", "phonopy, phonon density of states from given force constants (10 atoms): 3 s on 4 vCPUs (AMD EPYC).", "phonopy, phonon dispersion from given force constants (10 atoms): 2 s on 4 vCPUs (AMD EPYC).", "Together these used 2.9 vCPU-hours."]}}